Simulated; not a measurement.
{"formula": "ZrTi2Al", "space_group": "Cmcm", "property": "magnetic ground state among collinear orders", "method": {"name": "r²SCAN", "program": "dft", "known_error": "On metals with no moment on V to Ni or in an f shell in our tests, it told rightly whether a magnet has a net moment or is an antiferromagnet in 4 of 7, gave moments to 7 of 18 that have no magnetic order, and made weak magnets' moments several times too large. Its competing phases and elements may have used any of our builds. Put on one zero, their energies agreed within 0.13 meV per atom in nine of ten, but about one magnetic run in fifty ended in another state."}, "notes": ["The moments are spins alone, and a site's is that within a sphere whose radius is about 0.4 of its atom's shortest bond."], "caution": "Some of these results are doubtful; see the notes after them.", "values": {"magnetic_order": "antiferromagnetic", "kind_of_order_is_decided_in_this_method": true, "net_moment_μB_per_formula_unit": 0.0, "site_moments_μB": {"Ti": [0.39, -0.39]}, "list_of_orders": [{"order": "the ground state's order (spins opposed in none of the Ti–Ti pairs at 2.77 Å and all at 2.92 Å)", "energy_meV_per_magnetic_atom": -2.0}, {"order": "spins opposed in all of the Ti–Ti pairs at 2.77 Å and all at 2.92 Å", "energy_meV_per_magnetic_atom": -1.3}, {"order": "no moments", "energy_meV_per_magnetic_atom": 0}]}, "structure": {"cell": {"a": 5.947, "b": 10.254, "c": 4.78}, "sites": [["Zr", "4c", 0, 0.1655, 0.25], ["Ti", "8g", 0.2318, 0.4194, 0.25], ["Al", "4c", 0, 0.6654, 0.25]], "relaxed_in": "r²SCAN", "starting_structure": "a calculated one from the Open Quantum Materials Database"}, "ground_state": {"method": "r²SCAN", "program": "dft", "energy_above_hull_meV_per_atom": 23}, "notes_on_the_results": {"notes": ["By their coarse meshes of k-points, the list's energies can be several meV off.", "Learned potentials relaxed some other structures of this formula and put them higher, and DFT didn't calculate them, so one may still be lower.", "Spins are parallel out to 2.76 Å, and opposed in all of the Ti–Ti pairs at 2.91 Å and in none at 3.19 Å. The spins form alternating (001) layers, 2.4 Å apart. Only some starts reach its moments, and DFT often gives such a metal moments that the real one lacks, so this one's may not be real.", "This is the lowest state found from 16 collinear starts. The list's distances and energies, per Ti, are from rougher runs with fewer k-points, on the structure relaxed from parallel spins. With the two compared states relaxed and with the full k-points, this state lies 4.1 meV per Ti below the state without moments."]}}